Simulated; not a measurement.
{"formula": "Ti9Co2Ru18B8", "space_group": "P4/mbm", "property": "orbital make-up of the electronic states", "method": {"name": "r²SCAN, with Löwdin's projections of the states", "program": "our DFT code", "known_error": "In our tests on 61 crystals, our DFT code and VASP agreed within 0.05 eV on a centre and 1 point on a share nine times in ten, but another choice of orbitals often changes a share by 10 to 60% of itself, and typically moves a centre by 0.1 eV, or by 0.3 for an early metal's d and 0.7 for a metal's p."}, "notes": ["Our DFT code projects the states on free atoms' orbitals, made orthogonal by Löwdin's method, and our own script averages over energy, so counts and shares are approximate.", "A shell's centre is the mean energy of the middle 80% of its filled states, over all its element's atoms, and its marks are the means around their 10% and 90% points. Its count includes its share of the bonds, so a formally empty shell has one too.", "Energies are from the Fermi level, and states are counted down to −12 eV, or −17 for Ti 3d and B 2p. A shell may have gaps between its marks, so its centre is a mean and needn't be a level. Weight in a distant band can pull a mark far out, and the centre too.", "Densities of states are of both spins, and are converged to about 5%, except beside narrow peaks and in dips. Those at the Fermi level are averaged over about 0.1 eV, so beside a steep edge they take in its tail.", "The rest of the states lies in shells that aren't named, such as most elements' outer s, or in no orbital, as between the atoms. Most metals' empty p shells aren't projected on, so their neighbours' counts and shares take in part of that weight.", "The remaining notes are on the crystal's structure and ground state.", "r²SCAN puts the magnetic metals Cr, Fe and Co too low in energy beside many of their compounds, so one that has been made can seem unstable, most of all where that element is among its competing phases.", "r²SCAN can give a metal moments that are too large, or that the real one lacks, and can choose the wrong order."], "values": {"filled_shells": {"Ti 3d": {"electrons_per_atom": 2.7, "centre_eV": -2.21, "lower_mark_eV": -4.5, "upper_mark_eV": -0.6}, "Co 3d": {"electrons_per_atom": 7.5, "centre_eV": -3.27, "lower_mark_eV": -5.1, "upper_mark_eV": -1.0}, "Ru 4d": {"electrons_per_atom": 7.3, "centre_eV": -2.87, "lower_mark_eV": -5.5, "upper_mark_eV": -0.8}, "B 2p": {"electrons_per_atom": 2.5, "centre_eV": -4.33, "lower_mark_eV": -6.2, "upper_mark_eV": -1.3}}, "states_at_the_fermi_level_per_eV_per_atom": 0.34, "mean_states_per_eV_per_atom_in_ranges_from_the_fermi_level": {"−1.5 to 0 eV": 0.87, "−0.3 to 0 eV": 0.49, "0 to 0.3 eV": 0.33, "0 to 1.5 eV": 0.53}, "shares_at_the_fermi_level_percent": {"Ru 4d": 52, "Ti 3d": 20, "Co 3d": 9, "B 2p": 6, "the rest": 13}, "states_at_the_fermi_level_per_eV_per_atom_of_its_element": {"Ti 3d": 0.28, "Co 3d": 0.58, "Ru 4d": 0.36, "B 2p": 0.1}}, "structure": {"cell": {"a": 17.491, "c": 2.981}, "sites": [["Ti", "2a", 0, 0, 0], ["Ti", "4g", 0.1714, 0.6714, 0], ["Ti", "4g", 0.3018, 0.8018, 0], ["Ti", "8i", 0.0353, 0.812, 0], ["Co", "4g", 0.0473, 0.5473, 0], ["Ru", "4h", 0.4187, 0.9187, 0.5], ["Ru", "8j", 0.0516, 0.669, 0.5], ["Ru", "8j", 0.069, 0.0985, 0.5], ["Ru", "8j", 0.0813, 0.2552, 0.5], ["Ru", "8j", 0.1679, 0.7892, 0.5], ["B", "8i", 0.0371, 0.3353, 0], ["B", "8i", 0.1211, 0.1697, 0]], "relaxed_in": "r²SCAN", "starting_structure": "a calculated one from the Materials Project"}, "ground_state": {"method": "r²SCAN", "program": "our DFT code", "energy_above_hull_meV_per_atom": 24, "magnetic_order": "ferromagnetic"}, "notes_on_the_results": {"notes": ["Within 1.5 eV of the Fermi level the density of states, per eV and atom and averaged over about 0.1 eV, is highest (1.34) at the upper end of that range. Within 1.5 eV of the Fermi level it is lowest (0.32) at +0.05 eV."]}, "run_times": {"this_property": ["Our DFT code, r²SCAN single point with density of states (74 atoms, 108 k-points, 352-point k-mesh for the density of states, spin-polarised): 62 min on 16 vCPUs (Intel Xeon)."]}}